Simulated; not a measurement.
{"step": "CH3CH(CH3)OH* → CH3C(CH3)OH* + H*", "covered_by": "PF3*, 3 in the cell, or 2.9 a nm²", "face": "Ir(111)", "about": "Part of a network of reactions for the thermal atomic layer deposition of Ir on itself. The slab was cut from the crystal at rev-vdW-DF2's lattice (a = 3.859 Å), and is 11.1 Å thick, with its lowest 67% of atoms held. In rev-vdW-DF2's tests of this slab with Cl, CO and an adatom, a finer k-mesh than the energies' moved an energy of adsorption by up to 0.02 eV (1.0%), a wider cell (where the site was the same) by 0.05 eV (2.3%), and more held layers by 0.06 eV (2.9%), where the percentages are of those energies' mean size.", "method": "Plane-wave PAW DFT in our DFT code. rev-vdW-DF2 made the structures and vibrations, from starts that learned potentials proposed, and r²SCAN+rVV10, optB88-vdW and RPBE are single points on those structures. optB88-vdW is close kin to rev-vdW-DF2, so their agreement shows little. RPBE has no dispersion, so it binds large fragments too weakly, to the slab and to each other. A star marks what is adsorbed. Energies are electronic, with no zero-point energy unless they say so. PET-MAD ran with D3 dispersion. The slab is Ir96, with its lowest 64 atoms held, in a cell of 1.03 nm² by 30 Å, with a dipole correction. Its k-mesh is 2×2 shifted for structures and 3×3 shifted for energies, which are extrapolated from a Gaussian smearing of 0.2 eV. Each energy had a search for lower electronic states. rev-vdW-DF2's also tested for a magnet, and the other methods have spin only where it found one. In a bond or a structure the slab's atoms are marked (s) and the layer's (l), and z is from the slab's highest atom under the layer alone. Atoms count as bonded within 1.22 times the sum of their covalent radii plus 0.1 Å, and hollows of different stacking aren't told apart. Wavenumbers are with the slab held still, so by the reduced mass the stretch of a bond to one of its atoms is too low, by up to about half where that atom is much the lighter. The layer is held still too, so the stretch of a heavy atom's bond to one of its light atoms can be several times too low. The layer's copies are spectators, and whatever the equation names is added to them. Every structure has that same count, which stay whole on the slab but are arranged anew, and its energy is taken against the layer alone, as its own search arranged it, which needn't be the lowest way. What is added can squeeze the spectators into the rest of a small cell, which can cost more than on a wide face at this coverage. Only a metal atom that is added, bare or in a complex, may bond to spectators, and not if one of its ligands is their like. Any other bond to one counts as another species, and so as another step. Whether such a layer would form, or last at a process's temperature, isn't tested here. Each reactant and product is at its lowest found, in a cell of its own with the whole layer.", "the_layer_alone_in_rev-vdW-DF2": {"copies_by_their_bonds": {"P to 1 Ir": 3}}, "search": "The learned potential PET-MAD began 18 scans and 40 guesses with the bonds half made, tried tops in 112 further arrangements of the spectators, and refined the lowest. DFT tried 3 of its lowest paths, and a lower one may exist. Moves between sites, of the spectators too, are taken to be faster than the step.", "known_errors": ["Against 15 barriers of small molecules on Ru, Rh, Ir and NiAl, derived from measurements (three are those of functionals that match molecular beams, one of them RPBE), the mean absolute error was 0.41 eV (46% of the mean size) in rev-vdW-DF2, 0.50 (55%) in r²SCAN+rVV10, 0.35 (39%) in optB88-vdW and 0.16 (18%) in RPBE. On average rev-vdW-DF2 put the 7 from the gas 0.56 eV (77%) too low, the 5 splittings on the surface 0.29 eV (31%) too low and the 3 recombinations 0.28 eV (22%) too high. In rev-vdW-DF2, 29 differences between them of over 0.2 eV (0.87 on average) were 58% off, and 86% had the right sign. So rev-vdW-DF2 missed our pass mark (0.2 eV and 25%, with differences under 50% off and 85% right in sign). RPBE met it. Trends between faces are barely tested. No measured case had a halogen, a precursor or a large ligand, or was on Mo or a silicide.", "That check is of clean faces. Among spectators only two values were checked, water's binding among O on Ru and CO's barrier to burning among O on Rh (with 0.44 of a layer, against the measured 0.5), and the mean absolute error was 0.18 eV (20% of the mean size) in rev-vdW-DF2, 0.33 (37%) in r²SCAN+rVV10, 0.18 (21%) in optB88-vdW and 0.27 (30%) in RPBE. These are too few for a pass.", "A lower arrangement may exist. A fragment that is no step's reactant has seldom had such a start.", "Of 161 random states and tops on covered faces, a search twice as long from another seed found one lower by over 0.1 eV for 29 (18%), by 1.12 eV at most, and only a higher one for 25. It found one for 1 of the 2 that had none.", "In 14 random cases with no spin in the narrower cells, VASP's r²SCAN+rVV10 gave the saddles' heights over their two ends within 0.008 eV of this program's on average (1.0% of their mean size), and 0.04 eV at worst."], "outcome": "The top is a saddle that was converged on DFT's forces, with a negative curvature along its mode. DFT relaxations from its two sides gave the structures before and after it. Those could stop at 0.05 eV/Å, so either may be a shelf and no true minimum.", "top_above_the_reactants_eV": {"covered": {"rev-vdW-DF2": 0.74, "r²SCAN+rVV10": 0.81, "optB88-vdW": 0.79, "RPBE": 0.91, "range": "0.17 eV, 21% of their mean size (0.07 eV without RPBE)"}, "clean": {"rev-vdW-DF2": 0.8, "r²SCAN+rVV10": 0.85, "optB88-vdW": 0.86, "RPBE": 0.94}}, "top_above_the_free_molecule_eV": {"covered": {"rev-vdW-DF2": -0.19, "r²SCAN+rVV10": -0.31, "optB88-vdW": -0.29, "RPBE": 1.0, "range": "1.31 eV, 293% of their mean size (0.12 eV without RPBE)", "signs": "differ, but only by RPBE's"}, "clean": {"rev-vdW-DF2": -0.06, "r²SCAN+rVV10": -0.24, "optB88-vdW": -0.05, "RPBE": 0.97}}, "rise_of_the_top_from_the_clean_face_eV": {"rev-vdW-DF2": -0.13, "r²SCAN+rVV10": -0.07, "optB88-vdW": -0.24, "RPBE": 0.02, "range": "0.26 eV, 226% of their mean size (0.17 eV without RPBE)", "signs": "too near zero to tell"}, "rates": {"about": "By transition-state theory, at kT/h over the highest in free energy of the top and the two sides, with no tunnelling, diffusion or count of equivalent paths. Where two fragments meet, a constant is per site, and is to be multiplied by both coverages. The adsorbate's atoms vibrate harmonically on a rigid slab, with imaginary modes and those under 50 cm⁻¹ raised to that, which understates the entropy of what is loosely bound. They leave out the layer's own vibrations and the entropy of its arrangements. The products apart have no energy here, so no rise to them is counted.", "°C": [200, 300, 400], "forward": {"rev-vdW-DF2_zero_point_change_to_the_top_eV": -0.18, "rev-vdW-DF2_prefactor_over_the_top_at_300_°C_per_s": "1.6e+13", "log10_rate_constant_per_s": {"rev-vdW-DF2": [7.1, 8.3, 9.1], "r²SCAN+rVV10": [6.4, 7.7, 8.6], "optB88-vdW": [6.6, 7.8, 8.7], "RPBE": [5.3, 6.8, 7.8], "range": [1.8, 1.5, 1.3], "range_without_RPBE": [0.7, 0.6, 0.5]}}, "from_the_gas": {"about": "Of an ideal gas that is trapped at every collision, and then either leaves or takes this step, on 15 sites a nm². It assumes a free way to where the path begins, which may be a ready hole in the layer, so the real chance may be orders of magnitude lower.", "collisions_per_site_and_s_at_10_Pa": [10000.0, 9500.0, 8700.0], "log10_chance_per_collision_if_the_way_in_is_free": {"rev-vdW-DF2": [-0.5, -0.8, -1.1], "r²SCAN+rVV10": [-0.1, -0.2, -0.4], "optB88-vdW": [-0.1, -0.3, -0.5], "RPBE": [-13.1, -11.2, -9.9], "range": [13.0, 11.0, 9.5], "range_without_RPBE": [0.4, 0.6, 0.7]}}}, "in_rev-vdW-DF2": {"apart": {"CH3CH(CH3)OH*": "O to 1 Ir", "H*": "H to 1 Ir"}, "along_the_path": {"before": {"eV_against_the_top_on_the_structures_mesh": -0.62, "parting_C5–H6_Å": 1.19, "bonded": "H to 1 Ir"}, "top": {"eV_against_the_top_on_the_structures_mesh": 0.0, "parting_C5–H6_Å": 2.05, "bonded": "H to 1 Ir"}, "after": {"eV_against_the_top_on_the_structures_mesh": -0.71, "parting_C5–H6_Å": 2.51, "bonded": "C to 1 Ir; H to 2 Ir; O to 1 Ir"}}, "at_the_top": {"bonds_to_the_slab_Å": {"H6–Ir(s)": [1.62]}, "own_bonds_Å": {"C1–C5": 1.49, "C5–C7": 1.49, "C5–O11": 1.33}, "bader_charge_e": 0.4, "bader_charges_e": {"C1": 0.02, "C5": 0.63, "C7": 0.03, "O11": -1.08}, "work_function_eV": {"the_layer_alone": 5.55, "with_it": 4.67}, "wavenumbers_cm-1": "471i 51 67 78 90 143 190 201 220 354 366 402 465 547 782 890 972 1011 1015 1124 1308 1333 1346 1363 1405 1422 1425 1439 2031 2894 2914 2985 3008 3040 3055 3431", "to_the_nearest_spectators_Å": ["H12–F(l) 2.33", "H9–F(l) 2.39", "O11–F(l) 3.12"], "structure_Å": "C1 0.00 0.00 3.09; H2 0.35 -0.86 2.50; H3 -1.06 0.17 2.88; H4 0.11 -0.24 4.16; C5 0.82 1.22 2.82; H6 -0.41 1.68 1.25; C7 0.38 2.55 3.32; H8 -0.71 2.66 3.26; H9 0.87 3.36 2.78; H10 0.68 2.62 4.39; O11 2.14 1.09 2.78; H12 2.40 0.19 2.46; Ir(s) 0.45 1.43 -0.10; F(l) 2.75 -2.05 2.98; F(l) 2.54 5.05 2.99; F(l) 5.16 0.31 2.95"}}, "doubts": ["The barrier to getting through the layer from the gas has no estimate here, and may be what limits this step."], "run_times": ["a search for a fragment's layers with the learned potential PET-MAD (128 atoms): 2,328 s on 16 vCPUs (AMD EPYC).", "anneals by molecular dynamics, and relaxations with a learned potential, and not DFT (108 atoms): 124 s on one shared H100.", "relaxations with a learned potential, and not DFT (108 atoms): 2 s on one shared H100.", "rev-vdW-DF2 relaxation of a slab in our DFT code, 5 runs (108 atoms): 72 to 231 s each on 16 vCPUs (AMD EPYC, Intel Xeon).", "rev-vdW-DF2 single point on a slab in our DFT code, with a search for lower electronic states, 4 runs (108 to 120 atoms): 66 to 1,005 s each on 16 vCPUs (AMD EPYC, Intel Xeon).", "a search for a fragment's poses with the learned potential PET-MAD (108 atoms): 868 s on 16 vCPUs (AMD EPYC).", "a search for a step's saddles with the learned potential PET-MAD, 2 runs (108 to 120 atoms): 1,651 to 3,077 s each on 16 vCPUs (AMD EPYC, Intel Xeon).", "a search for a fragment's poses among spectators with the learned potential PET-MAD (120 atoms): 1,104 s on 16 vCPUs (Intel Xeon).", "rev-vdW-DF2 search for a saddle and its ends in our DFT code, with the learned potential PET-MAD choosing the steps (120 atoms): 2,516 s on 16 vCPUs (Intel Xeon).", "r²SCAN+rVV10 single point on a slab in our DFT code, with a search for lower electronic states, 2 runs (108 to 120 atoms): 377 to 444 s each on 16 vCPUs (Intel Xeon).", "optB88-vdW single point on a slab in our DFT code, with a search for lower electronic states, 2 runs (108 to 120 atoms): 170 to 205 s each on 16 vCPUs (Intel Xeon).", "RPBE single point on a slab in our DFT code, with a search for lower electronic states, 2 runs (108 to 120 atoms): 60 to 69 s each on 16 vCPUs (AMD EPYC).", "rev-vdW-DF2 force constants of an adsorbate by finite differences in our DFT code, 2 runs (120 atoms): 1,199 to 2,729 s each on 16 vCPUs (AMD EPYC, Intel Xeon)."]}